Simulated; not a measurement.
{"series": "Fluorite oxides with 2 Cr on cation sites and 1 anion vacancy, in a cell of 32 formula units, stress-free", "what_changes": "the host", "about": "These values are gathered from the members' own records, and the series may have further members that aren't given here. A pair of members is compared in the methods that have both. The methods disagree on it if two put it in opposite orders, each by more than any stated margin, and it's otherwise too close to tell if one is within that margin. Signs are counted likewise. A percentage is null where the mean size is within the margin. Agreement between methods doesn't show that they're right.", "quantities": [{"quantity": "the monoclinic (P2₁/c) phase's energy over the polar phase's, in meV per formula unit", "methods_and_checks": ["DFT, from structures that the learned potential PET-MAD proposed. Each semilocal functional has its own relaxations, and any other method is a single point on those of r²SCAN+rVV10. The nearest checks against measurements follow, for r²SCAN+rVV10. The tetragonal phase's energy over the monoclinic's at 0 K, against the heats of that change in hot HfO2 and ZrO2: 28% too high on 2 values (mark 30%); the change is 98% off. This missed our marks. Whether the dopants with which one lab found a high remanent polarisation (Y, La, Sr, Ba, Nd, Sm and Er) favour polar over monoclinic HfO2, at 6.25%, more than those with a low one (Al, Ga, In, Mg, Co and Ni): 42 of 42 pairs go the right way. This met our marks. The order within either group wasn't tested. Which way HfO2's phases move with more Y, Sr, Ba, Mg or Ce, against experiment: 5 of 6 go the right way. This met our marks. The wrong one is Mg's."], "members": [{"member": "Hf0.5Zr0.5O2", "r²SCAN+rVV10": -35.4, "r²SCAN": -52.7, "PBEsol": -52.3, "LDA": -40.0, "HSE06": -66.4}, {"member": "HfO2", "r²SCAN+rVV10": -40.4, "r²SCAN": -58.4, "PBEsol": -56.2, "LDA": -45.3, "HSE06": -69.3}, {"member": "ZrO2", "r²SCAN+rVV10": -31.6, "r²SCAN": -48.5, "PBEsol": -49.1, "LDA": -36.1, "HSE06": -63.9}], "agreement": {"margin": 2.0, "all methods": {"on_each_member's_sign": {"agree": 3, "disagree": 0}, "on_each_pair's_order": {"agree": 3, "disagree": 0}}, "r²SCAN against r²SCAN+rVV10": {"on_each_member's_sign": {"agree": 3, "disagree": 0}, "on_each_pair's_order": {"agree": 3, "disagree": 0}, "mean_difference": -17.4, "mean_absolute_difference_as_percent_of_the_mean_size": 48.6, "mean_absolute_difference_in_changes_between_members_as_percent_of_their_mean_size": 12.5}, "PBEsol against r²SCAN+rVV10": {"on_each_member's_sign": {"agree": 3, "disagree": 0}, "on_each_pair's_order": {"agree": 3, "disagree": 0}, "mean_difference": -16.7, "mean_absolute_difference_as_percent_of_the_mean_size": 46.7, "mean_absolute_difference_in_changes_between_members_as_percent_of_their_mean_size": 19.3}, "LDA against r²SCAN+rVV10": {"on_each_member's_sign": {"agree": 3, "disagree": 0}, "on_each_pair's_order": {"agree": 3, "disagree": 0}, "mean_difference": -4.67, "mean_absolute_difference_as_percent_of_the_mean_size": 13.0, "mean_absolute_difference_in_changes_between_members_as_percent_of_their_mean_size": 4.5}, "HSE06 against r²SCAN+rVV10": {"on_each_member's_sign": {"agree": 3, "disagree": 0}, "on_each_pair's_order": {"agree": 3, "disagree": 0}, "mean_difference": -30.7, "mean_absolute_difference_as_percent_of_the_mean_size": 85.8, "mean_absolute_difference_in_changes_between_members_as_percent_of_their_mean_size": 38.6}}}, {"quantity": "the tetragonal (P4₂/nmc) phase's energy over the polar phase's, in meV per formula unit", "methods_and_checks": ["DFT, from structures that the learned potential PET-MAD proposed. Each semilocal functional has its own relaxations, and any other method is a single point on those of r²SCAN+rVV10. The nearest checks against measurements follow, for r²SCAN+rVV10. The tetragonal phase's energy over the monoclinic's at 0 K, against the heats of that change in hot HfO2 and ZrO2: 28% too high on 2 values (mark 30%); the change is 98% off. This missed our marks. Whether the dopants with which one lab found a high remanent polarisation (Y, La, Sr, Ba, Nd, Sm and Er) favour polar over monoclinic HfO2, at 6.25%, more than those with a low one (Al, Ga, In, Mg, Co and Ni): 42 of 42 pairs go the right way. This met our marks. The order within either group wasn't tested. Which way HfO2's phases move with more Y, Sr, Ba, Mg or Ce, against experiment: 5 of 6 go the right way. This met our marks. The wrong one is Mg's."], "members": [{"member": "Hf0.5Zr0.5O2", "note": "A cell that was begun as the Pbcn phase ended nearest to the tetragonal one, 9.8 meV per formula unit lower in r²SCAN+rVV10, and isn't counted. Its own record lists a doubt. The cell that is listed as tetragonal is so only on average. It has distorted with the cell's own period, and only 65% of the Hf and Zr that could have eight bonds keep them. An undistorted tetragonal phase would lie higher.", "r²SCAN": 42.8, "PBEsol": 38.9, "LDA": 34.8, "HSE06": 38.3}, {"member": "HfO2", "note": "Its own record lists a doubt. The cell that is listed as tetragonal is so only on average. It has distorted with the cell's own period, and only 42% of the Hf and Zr that could have eight bonds keep them. An undistorted tetragonal phase would lie higher.", "r²SCAN+rVV10": 49.9, "r²SCAN": 43.8, "PBEsol": 41.2, "LDA": 43.4, "HSE06": 36.5}, {"member": "ZrO2", "r²SCAN+rVV10": 24.9, "r²SCAN": 26.3, "PBEsol": 23.7, "LDA": 11.3, "HSE06": 25.8}]}, {"quantity": "the polar phase's gap, in eV", "methods_and_checks": ["DFT, from structures that the learned potential PET-MAD proposed. Each semilocal functional has its own relaxations, and any other method is a single point on those of r²SCAN+rVV10. The gap counts a defect's level. The nearest checks against measurements follow. The HSE06 gap, against a film of Hf0.5Zr0.5O2: 6% too high on 1 value (mark 10%). This met our marks."], "members": [{"member": "Hf0.5Zr0.5O2", "r²SCAN+rVV10": 2.66, "r²SCAN": 2.62, "PBEsol": 1.55, "LDA": 1.44, "HSE06": 4.47}, {"member": "HfO2", "r²SCAN+rVV10": 2.72, "r²SCAN": 2.67, "PBEsol": 1.6, "LDA": 1.48, "HSE06": 4.56}, {"member": "ZrO2", "r²SCAN+rVV10": 2.61, "r²SCAN": 2.57, "PBEsol": 1.53, "LDA": 1.41, "HSE06": 4.42}], "agreement": {"margin": 0.03, "all methods": {"on_each_member's_sign": {"agree": 3, "disagree": 0}, "on_each_pair's_order": {"agree": 2, "disagree": 0, "too_close_to_tell": 1}}, "r²SCAN against r²SCAN+rVV10": {"on_each_member's_sign": {"agree": 3, "disagree": 0}, "on_each_pair's_order": {"agree": 3, "disagree": 0}, "mean_difference": -0.0433, "mean_absolute_difference_as_percent_of_the_mean_size": 1.6, "mean_absolute_difference_in_changes_between_members_as_percent_of_their_mean_size": 9.1}, "PBEsol against r²SCAN+rVV10": {"on_each_member's_sign": {"agree": 3, "disagree": 0}, "on_each_pair's_order": {"agree": 2, "disagree": 0, "too_close_to_tell": 1}, "mean_difference": -1.1, "mean_absolute_difference_as_percent_of_the_mean_size": 41.4, "mean_absolute_difference_in_changes_between_members_as_percent_of_their_mean_size": 36.4}, "LDA against r²SCAN+rVV10": {"on_each_member's_sign": {"agree": 3, "disagree": 0}, "on_each_pair's_order": {"agree": 2, "disagree": 0, "too_close_to_tell": 1}, "mean_difference": -1.22, "mean_absolute_difference_as_percent_of_the_mean_size": 45.8, "mean_absolute_difference_in_changes_between_members_as_percent_of_their_mean_size": 36.4}, "HSE06 against r²SCAN+rVV10": {"on_each_member's_sign": {"agree": 3, "disagree": 0}, "on_each_pair's_order": {"agree": 3, "disagree": 0}, "mean_difference": 1.82, "mean_absolute_difference_as_percent_of_the_mean_size": 68.3, "mean_absolute_difference_in_changes_between_members_as_percent_of_their_mean_size": 27.3}}}, {"quantity": "the barrier to uniform reversal by the tetragonal structure, in meV per formula unit", "methods_and_checks": ["DFT, from structures that the learned potential PET-MAD proposed. Each semilocal functional has its own relaxations, and any other method is a single point on those of r²SCAN+rVV10. A barrier is its top over the starting state, so it leaves out the larger climb from any lower structure on the way. Barriers have no measured values. The nearest checks against measurements follow, for r²SCAN+rVV10. The steepest slope of a uniform reversal's energy against its polarisation, on the route where it's least, against the coercive fields along c of (111) HfO2 films with Ce, Y or Zr: 7.7 times as large on 5 values (mark 50%). This missed our marks. Films switch by nuclei and moving walls."], "members": [{"member": "Hf0.5Zr0.5O2", "note": "Its own record lists a doubt. In PBEsol, the top of the route by the tetragonal structure didn't settle, so it has no value there.", "r²SCAN+rVV10": 74.6, "r²SCAN": 64.5, "LDA": 74.2, "HSE06": 67.9}, {"member": "HfO2", "note": "No value, for a reason that its own record gives."}, {"member": "ZrO2", "note": "Its own record lists a doubt. In r²SCAN, the top of the route by the tetragonal structure didn't settle, so it has no value there. In r²SCAN the band by the tetragonal structure doubles back, so its top isn't counted as this route's barrier.", "r²SCAN+rVV10": 69.0, "PBEsol": 64.1, "LDA": 57.1, "HSE06": 63.5}], "agreement": {"margin": 2.0, "all methods": {"on_each_member's_sign": {"agree": 2, "disagree": 0}, "on_each_pair's_order": {"agree": 1, "disagree": 0}}, "LDA against r²SCAN+rVV10": {"on_each_member's_sign": {"agree": 2, "disagree": 0}, "on_each_pair's_order": {"agree": 1, "disagree": 0}, "mean_difference": -6.15, "mean_absolute_difference_as_percent_of_the_mean_size": 8.6, "mean_absolute_difference_in_changes_between_members_as_percent_of_their_mean_size": 205.4}, "HSE06 against r²SCAN+rVV10": {"on_each_member's_sign": {"agree": 2, "disagree": 0}, "on_each_pair's_order": {"agree": 1, "disagree": 0}, "mean_difference": -6.1, "mean_absolute_difference_as_percent_of_the_mean_size": 8.5, "mean_absolute_difference_in_changes_between_members_as_percent_of_their_mean_size": 21.4}}}, {"quantity": "the barrier to uniform reversal across the cation planes, in meV per formula unit", "methods_and_checks": ["DFT, from structures that the learned potential PET-MAD proposed. Each semilocal functional has its own relaxations, and any other method is a single point on those of r²SCAN+rVV10. A barrier is its top over the starting state, so it leaves out the larger climb from any lower structure on the way. Barriers have no measured values. The nearest checks against measurements follow, for r²SCAN+rVV10. The steepest slope of a uniform reversal's energy against its polarisation, on the route where it's least, against the coercive fields along c of (111) HfO2 films with Ce, Y or Zr: 7.7 times as large on 5 values (mark 50%). This missed our marks. Films switch by nuclei and moving walls."], "members": [{"member": "Hf0.5Zr0.5O2", "r²SCAN+rVV10": 187.9, "r²SCAN": 203.5, "PBEsol": 185.4, "LDA": 178.3, "HSE06": 221.9}, {"member": "HfO2", "r²SCAN+rVV10": 205.0, "r²SCAN": 221.3, "PBEsol": 201.3, "LDA": 193.9, "HSE06": 237.9}, {"member": "ZrO2", "r²SCAN+rVV10": 167.3, "r²SCAN": 181.2, "PBEsol": 164.8, "LDA": 159.6, "HSE06": 201.3}], "agreement": {"margin": 2.0, "all methods": {"on_each_member's_sign": {"agree": 3, "disagree": 0}, "on_each_pair's_order": {"agree": 3, "disagree": 0}}, "r²SCAN against r²SCAN+rVV10": {"on_each_member's_sign": {"agree": 3, "disagree": 0}, "on_each_pair's_order": {"agree": 3, "disagree": 0}, "mean_difference": 15.3, "mean_absolute_difference_as_percent_of_the_mean_size": 8.2, "mean_absolute_difference_in_changes_between_members_as_percent_of_their_mean_size": 6.4}, "PBEsol against r²SCAN+rVV10": {"on_each_member's_sign": {"agree": 3, "disagree": 0}, "on_each_pair's_order": {"agree": 3, "disagree": 0}, "mean_difference": -2.9, "mean_absolute_difference_as_percent_of_the_mean_size": 1.6, "mean_absolute_difference_in_changes_between_members_as_percent_of_their_mean_size": 3.2}, "LDA against r²SCAN+rVV10": {"on_each_member's_sign": {"agree": 3, "disagree": 0}, "on_each_pair's_order": {"agree": 3, "disagree": 0}, "mean_difference": -9.47, "mean_absolute_difference_as_percent_of_the_mean_size": 5.1, "mean_absolute_difference_in_changes_between_members_as_percent_of_their_mean_size": 9.0}, "HSE06 against r²SCAN+rVV10": {"on_each_member's_sign": {"agree": 3, "disagree": 0}, "on_each_pair's_order": {"agree": 3, "disagree": 0}, "mean_difference": 33.6, "mean_absolute_difference_as_percent_of_the_mean_size": 18.0, "mean_absolute_difference_in_changes_between_members_as_percent_of_their_mean_size": 2.9}}}, {"quantity": "the barrier on the lowest free path found, in meV per formula unit", "methods_and_checks": ["DFT, from structures that the learned potential PET-MAD proposed. Each semilocal functional has its own relaxations, and any other method is a single point on those of r²SCAN+rVV10. A barrier is its top over the starting state, so it leaves out the larger climb from any lower structure on the way. On a free path the rows of atoms needn't reverse in step, so its barrier depends on the cell's size. The main method is r²SCAN+rVV10. The other methods have only the saddle that is highest in the main one. Barriers have no measured values. The nearest checks against measurements follow, for r²SCAN+rVV10. The steepest slope of a uniform reversal's energy against its polarisation, on the route where it's least, against the coercive fields along c of (111) HfO2 films with Ce, Y or Zr: 7.7 times as large on 5 values (mark 50%). This missed our marks. Films switch by nuclei and moving walls."], "members": [{"member": "Hf0.5Zr0.5O2", "note": "Its own record lists a doubt. The free path's top lies at 0.21 eV a cell in PET-MAD and 1.29 in r²SCAN+rVV10, where an atom has moved 0.43 Å from the path. So the search is a poor guide here, and it wasn't tested that this saddle still joins the two states.", "r²SCAN": 38.8, "PBEsol": 37.7, "LDA": 36.4, "HSE06": 37.2}, {"member": "HfO2", "note": "Its own record lists a doubt. On the free path HSE06 has only a point at the r²SCAN+rVV10 top, and is much lower there. Its own top may lie elsewhere on that path and be higher. The free path's top lies at 0.76 eV a cell in PET-MAD and 2.57 in r²SCAN+rVV10, where an atom has moved 0.24 Å from the path. So the search is a poor guide here, and it wasn't tested that this saddle still joins the two states.", "r²SCAN": 52.7, "PBEsol": 76.4, "LDA": 49.9, "HSE06": 32.6}, {"member": "ZrO2", "note": "Its own record lists a doubt. The free path's top lies at 0.06 eV a cell in PET-MAD and 0.89 in r²SCAN+rVV10, where an atom has moved 0.35 Å from the path. So the search is a poor guide here, and it wasn't tested that this saddle still joins the two states.", "r²SCAN+rVV10": 27.8, "r²SCAN": 26.2, "PBEsol": 26.6, "LDA": 24.5, "HSE06": 25.1}]}, {"quantity": "the polarisation that reverses by the tetragonal structure, in μC/cm²", "methods_and_checks": ["DFT, from structures that the learned potential PET-MAD proposed. Each semilocal functional has its own relaxations, and any other method is a single point on those of r²SCAN+rVV10. The nearest checks against measurements follow, for r²SCAN+rVV10. The polarisation by the tetragonal route, against spontaneous ones inferred from Y-doped HfO2 films: 12% off on 3 values (mark 20%). This met our marks. That polarisation, against √3 times the remanent one of (111) HfO2 films with Ce, Y or Zr: 2.1 times as large on 5 values (mark 20%); the changes are 46% off; 2 of 2 go the right way. This missed our marks. A remanent value counts only the part of a film that is polar and switches."], "members": [{"member": "Hf0.5Zr0.5O2", "r²SCAN+rVV10": 48.2, "r²SCAN": 45.7, "PBEsol": 48.6, "LDA": 51.0}, {"member": "HfO2", "r²SCAN+rVV10": 48.9, "r²SCAN": 46.5, "PBEsol": 49.1, "LDA": 51.8}, {"member": "ZrO2", "r²SCAN+rVV10": 47.2, "r²SCAN": 44.4, "PBEsol": 47.5, "LDA": 49.6}], "agreement": {"margin": 0.3, "all methods": {"on_each_member's_sign": {"agree": 3, "disagree": 0}, "on_each_pair's_order": {"agree": 3, "disagree": 0}}, "r²SCAN against r²SCAN+rVV10": {"on_each_member's_sign": {"agree": 3, "disagree": 0}, "on_each_pair's_order": {"agree": 3, "disagree": 0}, "mean_difference": -2.57, "mean_absolute_difference_as_percent_of_the_mean_size": 5.3, "mean_absolute_difference_in_changes_between_members_as_percent_of_their_mean_size": 23.5}, "PBEsol against r²SCAN+rVV10": {"on_each_member's_sign": {"agree": 3, "disagree": 0}, "on_each_pair's_order": {"agree": 3, "disagree": 0}, "mean_difference": 0.3, "mean_absolute_difference_as_percent_of_the_mean_size": 0.6, "mean_absolute_difference_in_changes_between_members_as_percent_of_their_mean_size": 11.8}, "LDA against r²SCAN+rVV10": {"on_each_member's_sign": {"agree": 3, "disagree": 0}, "on_each_pair's_order": {"agree": 3, "disagree": 0}, "mean_difference": 2.7, "mean_absolute_difference_as_percent_of_the_mean_size": 5.6, "mean_absolute_difference_in_changes_between_members_as_percent_of_their_mean_size": 29.4}}}, {"quantity": "the polarisation that reverses across the cation planes, in μC/cm²", "methods_and_checks": ["DFT, from structures that the learned potential PET-MAD proposed. Each semilocal functional has its own relaxations, and any other method is a single point on those of r²SCAN+rVV10. The nearest checks against measurements follow, for r²SCAN+rVV10. The polarisation by the tetragonal route, against spontaneous ones inferred from Y-doped HfO2 films: 12% off on 3 values (mark 20%). This met our marks. That polarisation, against √3 times the remanent one of (111) HfO2 films with Ce, Y or Zr: 2.1 times as large on 5 values (mark 20%); the changes are 46% off; 2 of 2 go the right way. This missed our marks. A remanent value counts only the part of a film that is polar and switches."], "members": [{"member": "Hf0.5Zr0.5O2", "r²SCAN+rVV10": 73.7, "r²SCAN": 75.3, "PBEsol": 73.7, "LDA": 73.5}, {"member": "HfO2", "r²SCAN+rVV10": 73.6, "r²SCAN": 75.1, "PBEsol": 73.6, "LDA": 73.3}, {"member": "ZrO2", "r²SCAN+rVV10": 73.1, "r²SCAN": 74.7, "PBEsol": 73.1, "LDA": 73.1}], "agreement": {"margin": 0.3, "all methods": {"on_each_member's_sign": {"agree": 3, "disagree": 0}, "on_each_pair's_order": {"agree": 1, "disagree": 0, "too_close_to_tell": 2}}, "r²SCAN against r²SCAN+rVV10": {"on_each_member's_sign": {"agree": 3, "disagree": 0}, "on_each_pair's_order": {"agree": 2, "disagree": 0, "too_close_to_tell": 1}, "mean_difference": 1.57, "mean_absolute_difference_as_percent_of_the_mean_size": 2.1, "mean_absolute_difference_in_changes_between_members_as_percent_of_their_mean_size": 16.7}, "PBEsol against r²SCAN+rVV10": {"on_each_member's_sign": {"agree": 3, "disagree": 0}, "on_each_pair's_order": {"agree": 2, "disagree": 0, "too_close_to_tell": 1}, "mean_difference": 0.0, "mean_absolute_difference_as_percent_of_the_mean_size": 0.0, "mean_absolute_difference_in_changes_between_members_as_percent_of_their_mean_size": 0.0}, "LDA against r²SCAN+rVV10": {"on_each_member's_sign": {"agree": 3, "disagree": 0}, "on_each_pair's_order": {"agree": 1, "disagree": 0, "too_close_to_tell": 2}, "mean_difference": -0.167, "mean_absolute_difference_as_percent_of_the_mean_size": 0.2, "mean_absolute_difference_in_changes_between_members_as_percent_of_their_mean_size": 50.0}}}]}